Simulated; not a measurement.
{"formula": "SrNiRhSn2", "space_group": "P4/nmm", "property": "pair of antisites", "of": {"defect": "Ni and Rh on each other's sites", "charge": 0}, "method": {"name": "r²SCAN supercell, relaxed in a fixed cell", "program": "dft", "known_error": "It wasn't checked against measurement; in our tests larger cells changed it by up to 0.52 eV, and may change it by more where the two atoms aren't neighbours or leave their sites."}, "notes": ["Two nearby atoms of unlike elements, from among Ni, Rh, Sn and Sr, were exchanged in a supercell of 50 atoms that repeats every 10.0 Å, and all atoms were relaxed in the fixed cell.", "An element's sites are numbered in the order in which the structure lists them.", "The values leave out spin–orbit coupling."], "structure": {"origin_choice": 2, "cell": {"a": 4.472, "c": 10.631}, "sites": [["Sr", "2c", 0.25, 0.25, 0.2476], ["Ni", "2c", 0.25, 0.25, 0.6248], ["Rh", "2a", 0.75, 0.25, 0], ["Sn", "2b", 0.75, 0.25, 0.5], ["Sn", "2c", 0.25, 0.25, 0.8691]], "relaxed_in": "r²SCAN", "starting_structure": "a calculated one from the Open Quantum Materials Database"}, "values": {"energy_to_exchange_two_nearby_atoms_eV": 0.45}, "ground_state": {"method": "r²SCAN", "program": "dft", "energy_above_hull_meV_per_atom": 0, "magnetic_order": "none"}, "notes_on_the_results": {"notes": ["The cheapest pair that stays exchanged is Ni–Rh (4.57 Å), whose exchange takes 0.45 eV.", "The mean distance to the atoms that were nearest to each site goes from 2.60 to 2.66 Å with Rh on Ni's site (5 Sn) and from 2.63 to 2.59 Å with Ni on Rh's site (4 Sn).", "A learned potential (PET-OMat) gave DFT its first guesses, and found no other low minimum by pushing the atoms around this pair, leaving aside any in which it goes back. Also relaxed: Ni–Sr (4.01 Å) from a pushed guess, 3.39 eV higher; Ni–Sr (4.01 Å) from its first guess, 3.86 eV higher; Rh–Sr (5.65 Å), 3.92 eV higher. Part of that comparison is only on the relaxation's coarser k-points. Rh–Sr (3.45 Å) and Ni–Sr (3.44 Å) don't count, since on relaxing one of the two atoms goes back to its own site. Further pairs were relaxed only with that potential, which puts Ni–Sn1 (2.60 Å), Rh–Sn1 (5.32 Å), Ni–Sn2 (2.60 Å) and 3 more higher, though it can misrank them."]}, "run_times": {"this_property": ["The learned potential PET-OMat, relaxations of a supercell with an antisite pair, 2 runs (50 atoms): 45 s (9 defect positions) and 72 s (2 defect positions) on 16 vCPUs.", "r²SCAN relaxation in a fixed cell, 9 runs (50 atoms, 18 k-points): from 56 s (4 steps) to 3.8 min (19 steps) on 16 vCPUs (AMD EPYC), summing to 15 min.", "r²SCAN single point, 16 runs (50 atoms): from 79 s (18 k-points, spin-polarised) to 5.9 min (144 k-points) on 16 vCPUs, summing to 35 min.", "r²SCAN single point, 2 runs (10 atoms): 23 s (90 k-points) and 2.0 min (720 k-points) on 4 vCPUs (Intel Xeon).", "Together these used 14 vCPU-hours.", "Its runs, timed or not, include those on the perfect crystal."]}}